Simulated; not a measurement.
{"formula": "In5Bi6", "space_group": "Immm", "property": "electric field gradients and quadrupole couplings", "method": {"name": "r²SCAN+rVV10", "program": "dft", "known_error": "In our tests on 74 crystals, 83 quadrupole couplings of various elements lay typically 10% from the measured ones, and within 25% four times in five, though small ones can be far off."}, "notes": ["The gradients are for atoms at rest. Vzz is the tensor's principal value of largest size. A coupling is the size of eQVzz/h, for the isotope's tabulated quadrupole moment Q (Stone, IAEA, INDC(NDS)-0833, 2021, and for Bi arXiv:2503.19488). A site's number counts its element's sites in the structure's order. The gradients are calculated with harder PAW data than usual, which can change the gradients at elements other than Bi by about a tenth.", "Spin–orbit coupling is left out, which can move the gradients at and beside In and Bi. In our tests it moved some heavy elements' by next to nothing, and Bi's in Bi₂Se₃ by over half."], "caution": "Some of these results are doubtful; see the notes after them.", "structure": {"cell": {"a": 4.288, "b": 9.027, "c": 17.01}, "sites": [["In", "2a", 0, 0, 0], ["In", "4i", 0, 0, 0.2784], ["In", "4j", 0.5, 0, 0.1376], ["Bi", "4h", 0, 0.1697, 0.5], ["Bi", "8l", 0, 0.2812, 0.1421]], "relaxed_in": "r²SCAN+rVV10", "starting_structure": "a calculated one from the Alexandria database"}, "values": {"sites": {"In1": {"Vzz_1e21_V_per_m2": 8.99, "asymmetry": 0.13, "isotope": "115In", "quadrupole_coupling_size_MHz": 168, "highest_NQR_line_MHz": 27.9}, "In2": {"Vzz_1e21_V_per_m2": -3.24, "asymmetry": 0.81, "isotope": "115In", "quadrupole_coupling_size_MHz": 60.4, "highest_NQR_line_MHz": 9.51}, "In3": {"Vzz_1e21_V_per_m2": -4.04, "asymmetry": 0.31, "isotope": "115In", "quadrupole_coupling_size_MHz": 75.4, "highest_NQR_line_MHz": 12.5}, "Bi1": {"Vzz_1e21_V_per_m2": -16.7, "asymmetry": 0.64, "Vzz_axis": "along b (towards a neighbouring Bi)", "isotope": "209Bi", "quadrupole_coupling_size_MHz": 171, "highest_NQR_line_MHz": 27.5}, "Bi2": {"Vzz_1e21_V_per_m2": 5.84, "asymmetry": 0.8, "Vzz_axis": "at 44° to its shortest bond (to In)", "isotope": "209Bi", "quadrupole_coupling_size_MHz": 59.5, "highest_NQR_line_MHz": 9.4}}}, "ground_state": {"method": "r²SCAN+rVV10", "program": "dft", "energy_above_hull_meV_per_atom": 97, "magnetic_order": "none"}, "notes_on_the_results": {"notes": ["At Bi2, a coarser mesh of k-points changes the gradient by 20%.", "By Löwdin's projections, Bi1's p orbital along the axis of Vzz holds 1.01 electrons, and the two across it 0.98 each on average; Bi2's p orbital along the axis of Vzz holds 1.01 electrons, and the two across it 1.05 each on average. These counts move charge from anions to cations, so they compare only between sites with like neighbours, and to about 0.03 electron. In our tests an imbalance of under 0.2 electron followed the gradient poorly.", "At In1, In2 and In3, a coarser mesh of k-points may change the gradient by up to a quarter, or by 0.04 × 10²¹ V/m² where it is small.", "Where the asymmetry is near 1, Vzz's sign and axis say little.", "The remaining notes are on the crystal's structure and ground state.", "The crystal's relaxation began in space group C2/m with 11 atoms in the primitive cell, and ended within 0.03 Å of the higher symmetry of space group Immm."]}, "run_times": {"this_property": ["r²SCAN+rVV10 single point with electric field gradients, 2 runs (11 atoms, 800 eV cutoff): 30 s (288 k-points) and 48 s (648 k-points) on 16 vCPUs (AMD EPYC).", "r²SCAN+rVV10 single point (11 atoms, 288 k-points): 17 s on 16 vCPUs (AMD EPYC).", "Together these used 25 vCPU-minutes."]}}